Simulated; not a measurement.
{"formula": "Sc2TeS2", "space_group": "Immm", "property": "surface energy and band edges", "of": {"face": "(0 0 1)", "termination": "half a plane of Te, with Sc at 2.14 Å beneath it as cut"}, "method": {"name": "r²SCAN+rVV10 on a slab, with HSE06 for the band edges that are marked so", "program": "our DFT code", "known_error": "In our tests on ten faces, ionisation energies were on average 0.4 eV off in HSE06 and 0.8 in r²SCAN, and up to 1.1 and 1.7 too low (MgO), and seven faces' affinities 0.3 and 0.4 eV off on average, and up to 0.9 and 1.2; the surface energy is untested."}, "notes": ["The band edges are the crystal's own, and leave out the face's states in the gap.", "The cut leaves half of one plane on each side, and a face that ends in a whole plane can have very different values.", "The cut breaks 10.1 Sc–Te (2.89 Å) bonds per nm², for the two new faces together.", "The slab is bare and stoichiometric. A learned potential (PET-OMat) chose its cut and starting positions, from which r²SCAN+rVV10 relaxed it, with its middle held. A reconstruction may have been missed.", "The values leave out spin–orbit coupling.", "The remaining notes are on the crystal's structure and ground state.", "Without spin–orbit coupling, a narrow gap in r²SCAN+rVV10 of a compound of Sb, Te, Hg or Tl can be too wide as well as too narrow."], "structure": {"cell": {"a": 3.9, "b": 5.079, "c": 12.531}, "sites": [["Sc", "4i", 0, 0, 0.1707], ["Te", "2b", 0, 0.5, 0.5], ["S", "4j", 0.5, 0, 0.3044]], "relaxed_in": "r²SCAN+rVV10", "starting_structure": "a calculated one, made by putting other elements into a structure from the Materials Project or the Crystallography Open Database and relaxing it with the learned potential PET-OMat", "slab": {"atoms": 40, "thickness_A": 25.1, "surface_cell": {"a": 6.4, "b": 6.4, "gamma": 75.0}}}, "values": {"surface_energy_J_per_m2": 0.71, "ionisation_energy_eV": 6.29, "electron_affinity_eV": 5.24, "ionisation_energy_hse06_eV": 6.56, "electron_affinity_hse06_eV": 5.03, "gap_at_face_eV": 0.93, "filled_surface_states_above_valence_top_eV": 0.11, "tensile_surface_stress_averaged_over_directions_N_per_m": -0.4, "outer_atoms_move_out_from_slab_middle_A": {"Te": -0.1}}, "ground_state": {"method": "r²SCAN+rVV10", "program": "our DFT code", "energy_above_hull_meV_per_atom": 25, "magnetic_order": "none"}, "repeats": [{"of": "a slab", "report": ["VASP repeated this slab, with its atoms where our DFT code left them. Its figures, with our DFT code's in brackets, are: surface energy 0.71 J/m² (0.71 J/m²); surface stress -0.4 N/m (-0.4 N/m); ionisation energy 6.28 eV (6.29 eV); electron affinity 5.24 eV (5.24 eV).", "Its runs were for 2 slabs together."]}], "run_times": {"this_property": ["The learned potential PET-OMat, first guess at the structure, which DFT may not use (5 atoms): 8 s on 4 vCPUs (AMD EPYC).", "The learned potential PET-OMat, screening and relaxations of candidate slabs, 3 runs (at most 128 atoms): from 28 s (1 face) to 3.5 min (14 faces) on 16 vCPUs (AMD EPYC), summing to 4.8 min.", "Our DFT code, r²SCAN+rVV10 relaxation in a fixed cell, 2 runs (cell with vacuum, 5 steps): 23 s (15 atoms, 15 k-points) and 52 s (30 atoms, 10 k-points) on 4 vCPUs (Intel Xeon 6975P-C).", "Our DFT code, r²SCAN+rVV10 single point, 3 runs: from 4 s (5 atoms, 108 k-points) to 12 s (15 atoms, 18 k-points, cell with vacuum) on 4 vCPUs, summing to 20 s.", "Our DFT code, r²SCAN+rVV10 single point (30 atoms, 12 k-points, cell with vacuum): 17 s on 16 vCPUs (Intel Xeon).", "Our DFT code, r²SCAN+rVV10 relaxation in a fixed cell, 4 runs (cell with vacuum): from 24 s (30 atoms, 9 k-points, 5 steps) to 58 s (40 atoms, 10 k-points, 6 steps) on 16 vCPUs (Intel Xeon), summing to 2.5 min.", "Our DFT code, r²SCAN+rVV10 single point, 4 runs (cell with vacuum): from 17 s (25 atoms, 18 k-points) to 42 s (30 atoms, 16 k-points) on 16 vCPUs (Intel Xeon), summing to 2.1 min.", "Our DFT code, r²SCAN+rVV10 single point, 4 runs: from 15 s (10 atoms, 4×4×4 k-mesh) to 27 s (30 atoms, 4 k-points, cell with vacuum) on 4 vCPUs (Intel Xeon), summing to 86 s.", "Our DFT code, r²SCAN+rVV10 single point with band energies, 3 runs (cell with vacuum): from 17 s (25 atoms, 18 k-points, bands at 32 k-points) to 62 s (40 atoms, 16 k-points, bands at 20 k-points) on 16 vCPUs, summing to 2.1 min.", "Our DFT code, r²SCAN+rVV10 single point with band energies, 2 runs (5 atoms, bands at 1 k-point): 8 s (64 k-points) and 10 s (144 k-points) on 4 vCPUs (Intel Xeon).", "Our DFT code, HSE06 single point with band energies (5 atoms, 144 k-points, bands at 6 k-points): 17 s on 16 vCPUs (AMD EPYC).", "Our DFT code, HSE06 single point, 3 runs (cell with vacuum): from 32 s (15 atoms, 8 k-points) to 53 s (30 atoms, 4 k-points) on 16 vCPUs (Intel Xeon), summing to 2.2 min.", "Together these used 4.0 vCPU-hours.", "These runs were for 3 cuts of its faces together."]}}